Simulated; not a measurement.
{"formula": "TiO2", "space_group": "I4_1/amd", "property": "the optical frequencies, with the atoms that move in each", "method": {"name": "lattice dynamics at Γ, starting from the crystal as relaxed in SCAN", "program": "VASP 6.6.1", "run_in": "SCAN", "as_run": ["VASP calculated the vibrations at Γ from displacements in SCAN, for the relaxed crystal."], "in_general": "The harmonic frequencies at the zone centre of the primitive cell are calculated in the ground state's own method and magnetic order, for a metal or an insulator. They leave out the longitudinal shift, anharmonicity and the rest of the zone, so they can't show that a crystal is stable. Against 15 or more crystals' measurements, r²SCAN's and HSE06's highest frequency was typically 2 or 3% off, more if soft. Our DFT code gives the force constants, or VASP the forces on displaced atoms, from which our own scripts take them. The scripts impose the crystal's symmetry and the acoustic sum rule, and find the modes."}, "notes": ["VASP calculated the vibrations at Γ from displacements in SCAN, for the relaxed crystal."], "values": {"lowest_optical_vibration_at_Γ_in_cm⁻¹": 144, "highest_vibration_at_Γ_without_the_longitudinal_shift_in_cm⁻¹": 634}, "structure": {"origin_choice": 2, "cell": {"a": 3.776, "c": 9.536}, "sites": [["Ti", "4a", 0, 0.75, 0.125], ["O", "8e", 0, 0.25, 0.0828]], "relaxed_in": "SCAN", "starting_structure": "a measured one from the Crystallography Open Database"}, "notes_on_the_results": {"notes": ["Optical vibrations at Γ in cm⁻¹, each with the element that has the largest share of its kinetic energy: 144 (×2, 100% Ti), 187 (×2, 100% O), 245 (×2, 62% O), 340 (60% O), 387 (98% Ti), 432 (×2, 98% O), 509 (98% O), 524 (100% O), 549 (100% O), 634 (×2, 100% O). In a polar crystal these are the transverse frequencies.", "Each element's frequency in cm⁻¹, if one of its atoms moved in every primitive cell, all in step, with the other atoms held, as a root mean square over sites and directions: Ti 221 and O 430. That leaves out the forces between an atom and its own copies, the nearest 3.8 Å away, so an atom that moved alone could be far faster. The root mean square of all the frequencies at Γ, with the three acoustic ones as zero, is 373 cm⁻¹."]}, "run_times": {"this_calculation": ["VASP, SCAN forces in one displaced cell for Γ phonons, 8 runs (6 atoms, 200 k-points): 30 to 73 s each on 16 vCPUs, summing to 6.6 min."]}}